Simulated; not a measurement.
{"formula": "SrAg4Au", "space_group": "F-43m", "property": "orbital make-up of the electronic states", "method": {"name": "r²SCAN, with Löwdin's projections of the states", "program": "our DFT code", "known_error": "In our tests on 61 crystals, our DFT code and VASP agreed within 0.05 eV on a centre and 1 point on a share nine times in ten, but another choice of orbitals often changes a share by 10 to 60% of itself, and typically moves a centre by 0.1 eV, or by 0.3 for an early metal's d and 0.7 for a metal's p."}, "notes": ["Our DFT code projects the states on free atoms' orbitals, made orthogonal by Löwdin's method, and our own script averages over energy, so counts and shares are approximate.", "A shell's centre is the mean energy of the middle 80% of its filled states, over all its element's atoms, and its marks are the means around their 10% and 90% points. Its count includes its share of the bonds, so a formally empty shell has one too.", "Energies are from the Fermi level, and states are counted down to −12 eV. A shell may have gaps between its marks, so its centre is a mean and needn't be a level. Weight in a distant band can pull a mark far out, and the centre too.", "Densities of states are of both spins, and are converged to about 5%, except beside narrow peaks and in dips. Those at the Fermi level are averaged over about 0.1 eV, so beside a steep edge they take in its tail.", "The empty d shell of Sr is projected on for the shares, and not for the counts.", "The d shell of Sr is wide enough to take in part of the neighbours' states, so its weight at the Fermi level can be too high.", "These states are calculated without spin–orbit coupling, which would split Au 5d."], "caution": "Some of these results are doubtful; see the notes after them.", "structure": {"cell": {"a": 7.91}, "sites": [["Sr", "4a", 0, 0, 0], ["Ag", "16e", 0.6244, 0.6244, 0.6244], ["Au", "4c", 0.25, 0.25, 0.25]], "relaxed_in": "r²SCAN", "starting_structure": "a calculated one from the Alexandria database"}, "values": {"filled_shells": {"Ag 4d": {"electrons_per_atom": 9.9, "centre_eV": -5.07, "lower_mark_eV": -6.2, "upper_mark_eV": -3.8}, "Au 5d": {"electrons_per_atom": 9.9, "centre_eV": -4.02, "lower_mark_eV": -5.2, "upper_mark_eV": -3.4}}, "states_at_the_fermi_level_per_eV_per_atom": 0.38, "mean_states_per_eV_per_atom_in_ranges_from_the_fermi_level": {"−1.5 to 0 eV": 0.21, "−0.3 to 0 eV": 0.28, "0 to 0.3 eV": 0.48, "0 to 1.5 eV": 0.33}, "shares_at_the_fermi_level_percent": {"Sr 4d": 22, "Ag 4d": 9, "Au 5d": 1, "the rest": 68}, "states_at_the_fermi_level_per_eV_per_atom_of_its_element": {"Sr 4d": 0.5, "Ag 4d": 0.052, "Au 5d": 0.031}}, "ground_state": {"method": "r²SCAN", "program": "our DFT code", "energy_above_hull_meV_per_atom": 73, "magnetic_order": "none"}, "notes_on_the_results": {"notes": ["Within 1.5 eV of the Fermi level the density of states, per eV and atom and averaged over about 0.1 eV, is highest (0.56) at +0.35 eV. It stays above half of that from −0.13 to +0.97 eV. Within 1.5 eV of the Fermi level it is lowest (0.042) at the upper end of that range.", "The rest of the states lies in shells that aren't named, such as most elements' outer s, or in no orbital, as between the atoms. At the Fermi level it is so large that the named shells are a poor description. Most metals' empty p shells aren't projected on, so their neighbours' counts and shares take in part of that weight."]}, "run_times": {"this_property": ["Our DFT code, r²SCAN single point with density of states, 2 runs (6 atoms, 8×8×8 k-mesh, 15×15×15 k-mesh for the density of states): 32 to 35 s each on 4 vCPUs (AMD EPYC).", "Of these, the runs added for the analysis of the shells (methods run: r²SCAN) used 2.1 vCPU-minutes.", "Of these, the runs added for the analysis of the Fermi level (methods run: r²SCAN) used 2.3 vCPU-minutes.", "A calculation may also rest on runs that weren't added for it."]}}